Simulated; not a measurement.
{"formula": "GaAlO3", "space_group": "Pna2_1", "property": "point defect", "of": {"defect": "Ga on Al's site", "site": ["Al", "4a", 0.1888, 0.1576, 0.4093]}, "method": {"name": "HSE06 supercell at one k-point, with the atoms held where r²SCAN left them after a search in PBEsol, and corrected for its size", "program": "VASP 6.6.1, with our DFT code for the band gap and the permittivities, and pydefect 0.10.1 for the correction"}, "notes": ["An electron that might trap itself beside it wasn't sought.", "The remaining notes are on the crystal's structure and ground state.", "The gap in r²SCAN is typically 20 to 30% too narrow, by our tests."], "caution": "Some of these results are doubtful; see the notes after them.", "structure": {"cell": {"a": 4.94, "b": 8.513, "c": 9.063}, "sites": [["Ga", "4a", 0.1811, 0.1495, 0], ["Ga", "4a", 0.1848, 0.8421, 0.1862], ["Al", "4a", 0.1787, 0.4659, 0.2016], ["Al", "4a", 0.1888, 0.1576, 0.4093], ["O", "4a", 0.0175, 0.6793, 0.0592], ["O", "4a", 0.0301, 0.3359, 0.0597], ["O", "4a", 0.0372, 0.0126, 0.5605], ["O", "4a", 0.1491, 0.8308, 0.8223], ["O", "4a", 0.1511, 0.5073, 0.7909], ["O", "4a", 0.1685, 0.155, 0.7954]], "relaxed_in": "r²SCAN", "starting_structure": "a calculated one from the Materials Project"}, "values": {"stable_charges": null, "transition_levels": null}, "ground_state": {"method": "r²SCAN", "program": "our DFT code", "energy_above_hull_meV_per_atom": 30, "magnetic_order": "none"}, "notes_on_the_results": {"notes": ["Charges from +2 to −2 were calculated, in a supercell of 80 atoms whose images lie 9.8 Å apart. There, at one mean-value k-point, away from Γ, VASP relaxed 18 defect structures with PBEsol, and then, with r²SCAN, the best at each charge that the defect held. A relaxation stops, often at its first step in the second functional, once it is predicted to gain under 4 meV more in the first or 8 meV in the second, and that gain is counted. One that runs out of steps may have up to 50 meV left. The size correction (after Kumagai and Oba) uses a static permittivity of 13.6 to 15.5 by axis. Of two sites it is on the one that is lowest at a charge of 0, by 0.09 eV in PBEsol. Its other charges were started only there, and on another site its levels may differ.", "VASP then ran HSE06 on two of the defect's structures and on the perfect cell, with the atoms held. Those are the states that were stable in r²SCAN or might become so, and the hybrid hasn't tested any other charge. The valence-band top is the perfect cell's highest level, moved by r²SCAN's step from its k-point to the true top, and the gap of 5.3 eV is HSE06's by our DFT code.", "Its levels in HSE06 aren't settled, since the study in r²SCAN, with self-interaction taken out, traps a hole on it, and the hybrid binds it less than that study does, and by under 0.6 eV if at all, on a structure from that study.", "Counting from the valence-band top, the study from r²SCAN's energies, in the same gap, has (+1/0) at 1.30 eV. That study's energy at a charge of +1 isn't plain r²SCAN's, whose self-interaction tends to spread a carrier. The trapped hole's energy is taken from its orbital, as calculated in the same structure without that carrier. Not all of that study's levels are settled.", "These further numbers aren't settled. By HSE06's own states, at +1 and 0, (+1/0) lies 0.60 eV above the valence-band top.", "Another form of this crystal is 3 meV per atom lower, so this one may be unstable to a distortion that this supercell can't hold."], "on_the_method": {"known_error": "This sort of defect wasn't checked systematically, but donors' levels deeper than 0.1 eV were 0.3 eV from measured ones on average, and anion vacancies' 0.5 eV."}}, "run_times": {"this_property": ["Our DFT code, r²SCAN single point (40 atoms, 24 k-points): 20 s on 4 vCPUs (AMD EPYC).", "Our DFT code, HSE06 single point with band energies (40 atoms, 16 k-points, bands at 1 k-point): 2.2 min on 16 vCPUs (AMD EPYC).", "Our DFT code, r²SCAN single point with band energies (40 atoms, 54 k-points, bands at 4 k-points): 14 s on 16 vCPUs (AMD EPYC).", "Our DFT code, r²SCAN DFPT Γ-point phonons, permittivity and Born charges with their ground state (40 atoms, 24 k-points, further k-points of its own for the field's response): 2.5 min on 16 vCPUs (AMD EPYC).", "pydefect, finite-size charge corrections, 21 runs: 2 to 4 s each on 4 vCPUs, summing to 47 s.", "Its runs, timed or not, include those on the perfect crystal, and the semilocal search for the defect's structures."]}}